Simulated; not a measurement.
{"formula": "Sc4Ga2O", "space_group": "P2_1/m", "property": "Bader charges", "method": {"name": "r²SCAN, with Bader's analysis of the density", "program": "our DFT code", "known_error": "In our tests on over 100 crystals, our DFT code's and VASP's mean charges of an element differed by 0.01 e in the median, and by about 0.3 e at most, in perchlorates, where our DFT code's match a calculation with all the electrons."}, "notes": ["Sites are numbered by element in the order of the structure's list, and are given only where an element's atoms differ by 0.05 e or more.", "A Bader charge is not an oxidation state: in a salt it's usually smaller, and in an alloy it also counts how the atoms share the space.", "Our own script averages the atoms' charges, and gives any maximum of the density on a bond between two like atoms of a non-metal or metalloid to those atoms.", "Electrons between the atoms, as in an electride, count as an atom's unless the density has a maximum there."], "values": {"mean_charges_e": {"Sc": 1.48, "Ga": -2.25, "O": -1.43}, "charges_of_unlike_sites_e": {"Sc1": 1.49, "Sc2": 1.55, "Sc3": 1.44, "Ga1": -2.21, "Ga2": -2.29}, "mean_basin_volumes_Å3": {"Sc": 13.1, "Ga": 35.2, "O": 12.4}}, "structure": {"cell": {"a": 5.768, "b": 6.206, "c": 8.051, "beta": 110.08}, "sites": [["Sc", "2e", 0.0697, 0.25, 0.3575], ["Sc", "2e", 0.1202, 0.25, 0.939], ["Sc", "4f", 0.4692, 0.5008, 0.7279], ["Ga", "2e", 0.6921, 0.25, 0.0274], ["Ga", "2e", 0.7925, 0.25, 0.5811], ["O", "2e", 0.2872, 0.25, 0.2042]], "relaxed_in": "r²SCAN", "starting_structure": "a calculated one from the Alexandria database"}, "ground_state": {"method": "r²SCAN", "program": "our DFT code", "energy_above_hull_meV_per_atom": 83, "magnetic_order": "none"}, "run_times": {"this_property": ["Our DFT code, r²SCAN single point with Bader charges (14 atoms, 350 k-points): 25 s on 16 vCPUs (AMD EPYC)."]}}